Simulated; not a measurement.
{"step": "CCHCHCHCH(C)O* + O* → CCHCCHCH(C)O* + OH*", "face": "Ru(10-15)", "about": "Part of a network of reactions for the thermal atomic layer deposition of Ru on itself. The slab was cut from the crystal at rev-vdW-DF2's lattice (a = 2.711, c = 4.276 Å), and is 7.2 Å thick, with its lowest 50% of atoms held. It has narrow (0001) terraces, between steps of both close-packed sorts. In rev-vdW-DF2's tests of this slab with Cl, CO and an adatom, a finer k-mesh than the energies' moved an energy of adsorption by up to 0.01 eV (0.6%), a wider cell (where the site was the same) by 0.01 eV (0.6%), and more held layers by 0.13 eV (7.0%), where the percentages are of those energies' mean size.", "method": "Plane-wave PAW DFT in our DFT code. rev-vdW-DF2 made the structures and vibrations, from starts that learned potentials proposed, and r²SCAN+rVV10, optB88-vdW and RPBE are single points on those structures. optB88-vdW is close kin to rev-vdW-DF2, so their agreement shows little, and RPBE has no dispersion, so it binds large fragments too weakly. A star marks what is adsorbed. Each fragment is alone in its cell on a clean face, where a film that grows is crowded and rough. Energies are electronic, with no zero-point energy unless they say so. The slab is Ru80, with its lowest 40 atoms held, in a cell of 1.35 nm² by 22.5 Å, with a dipole correction. Its k-mesh is 2×2 shifted for structures and 3×3 for energies, which are extrapolated from a Gaussian smearing of 0.2 eV. Each energy had a search for lower electronic states. rev-vdW-DF2's also tested for a magnet, and the other methods have spin only where it found one. Wavenumbers are with the slab held still, so by the reduced mass the stretch of a bond to one of its atoms is too low, by up to about half where that atom is much the lighter. Reactants and products are each at their lowest found, and apart, from runs that aren't among those timed here. Atoms count as bonded within 1.22 times the sum of their covalent radii plus 0.1 Å, and hollows of different stacking aren't told apart.", "search": "The learned potential PET-MAD began 18 scans and 40 guesses with the bonds half made, and refined the lowest, which it also tried at 24 other places. Another learned potential climbed from 32 copies of the lowest tops. DFT tried 4 of the lowest paths, and a lower one may exist. Moves between sites and conformers are taken to be faster than the step. One calculator jumped between all these structures, which is the likely cause of any warning on its trajectory's energy.", "known_errors": ["Against 15 barriers of small molecules on Ru, Rh, Ir and NiAl, derived from measurements (three are those of functionals that match molecular beams, one of them RPBE), the mean absolute error was 0.41 eV (46% of the mean size) in rev-vdW-DF2, 0.50 (55%) in r²SCAN+rVV10, 0.35 (39%) in optB88-vdW and 0.16 (18%) in RPBE. On average rev-vdW-DF2 put the 7 from the gas 0.56 eV (77%) too low, the 5 splittings on the surface 0.29 eV (31%) too low and the 3 recombinations 0.28 eV (22%) too high. In rev-vdW-DF2, 29 differences between them of over 0.2 eV (0.87 on average) were 58% off, and 86% had the right sign. So rev-vdW-DF2 missed our pass mark (0.2 eV and 25%, with differences under 50% off and 85% right in sign). RPBE met it. Trends between faces are barely tested. No measured case had a halogen, a precursor or a large ligand, or was on Mo or a silicide.", "A random 162 steps were searched again on PET-MAD alone, about three times as hard and from another seed. In rev-vdW-DF2 its top was over 0.1 eV lower (about 14% of a typical barrier) in 24, and that much higher in 11. Only 10 of the lower ones were converged saddles that lead to the products, and those were at most 0.5 eV lower.", "As a test of the program alone, VASP made r²SCAN+rVV10 single points on the same structures for 1099 steps of smaller fragments without spin. Its barriers differed from our DFT code's by a mean 0.004 eV (0.6% of their mean size), and by at most 0.03."], "outcome": "The top is a saddle that was converged on DFT's forces, with a negative curvature along its mode. DFT relaxations from its two sides gave the structures before and after it. Those could stop at 0.05 eV/Å, so either may be a shelf and no true minimum.", "top_above_the_reactants_eV": {"rev-vdW-DF2": 2.02, "r²SCAN+rVV10": 2.18, "optB88-vdW": 2.05, "RPBE": 2.22, "range": "0.20 eV, 9% of their mean size (0.16 eV without RPBE)"}, "reaction_energy_eV": {"rev-vdW-DF2": 0.82, "r²SCAN+rVV10": 0.81, "optB88-vdW": 0.84, "RPBE": 0.9, "range": "0.09 eV, 11% of their mean size (0.03 eV without RPBE)", "signs": "agree"}, "rates": {"about": "By transition-state theory, at kT/h over the highest in free energy of the top and the two sides, with no tunnelling, diffusion or count of equivalent paths. Where two fragments meet, a constant is per site, and is to be multiplied by both coverages. The adsorbate's atoms vibrate harmonically on a rigid slab, with imaginary modes and those under 50 cm⁻¹ raised to that, which understates the entropy of what is loosely bound.", "°C": [200, 300, 400], "forward": {"rev-vdW-DF2_zero_point_change_to_the_top_eV": -0.17, "rev-vdW-DF2_prefactor_over_the_top_at_300_°C_per_s": "6.0e+12", "log10_rate_constant_per_s": {"rev-vdW-DF2": [-7.0, -3.5, -1.0], "r²SCAN+rVV10": [-8.7, -4.9, -2.2], "optB88-vdW": [-7.3, -3.8, -1.3], "RPBE": [-9.1, -5.2, -2.5], "range": [2.1, 1.7, 1.5], "range_without_RPBE": [1.7, 1.4, 1.2]}}, "backward": {"rev-vdW-DF2_zero_point_change_to_the_top_eV": -0.14, "rev-vdW-DF2_prefactor_over_the_top_at_300_°C_per_s": "3.1e+12", "log10_rate_constant_per_s": {"rev-vdW-DF2": [1.1, 3.1, 4.5], "r²SCAN+rVV10": [-0.6, 1.7, 3.3], "optB88-vdW": [1.0, 3.0, 4.5], "RPBE": [0.0, 2.2, 3.7], "range": [1.7, 1.4, 1.2], "range_without_RPBE": [1.7, 1.4, 1.2]}}}, "in_rev-vdW-DF2": {"apart": {"CCHCHCHCH(C)O*": "C to 3 Ru (×2); C to 1 Ru (×3); O to 1 Ru", "O*": "O to 2 Ru", "CCHCCHCH(C)O*": "C to 3 Ru (×2); C to 1 Ru (×2); C to 2 Ru; O to 2 Ru", "OH*": "O to 2 Ru"}, "along_the_path": {"before": {"eV_against_the_top_on_the_structures_mesh": -0.59, "parting_C4–H5_Å": 1.11, "forming_H5–O12_Å": 2.47, "bonded": "C to 3 Ru (×2); C to 1 Ru (×3); O to 2 Ru (×2)"}, "top": {"eV_against_the_top_on_the_structures_mesh": 0.0, "parting_C4–H5_Å": 1.34, "forming_H5–O12_Å": 1.36, "bonded": "C to 3 Ru (×2); C to 1 Ru (×3); O to 2 Ru (×2)"}, "after": {"eV_against_the_top_on_the_structures_mesh": -1.14, "parting_C4–H5_Å": 3.03, "forming_H5–O12_Å": 0.98, "bonded": "C to 3 Ru (×2); C to 1 Ru (×2); C to 2 Ru; O to 2 Ru (×2)"}}, "at_the_top": {"bonds_to_the_slab_Å": {"C1–Ru(s)": [1.98, 2.03, 2.08], "C2–Ru(s)": [2.24], "C4–Ru(s)": [2.19], "C6–Ru(s)": [2.44], "C10–Ru(s)": [2.0, 2.02, 2.05], "O11–Ru(s)": [2.01, 2.12], "O12–Ru(s)": [1.97, 2.04]}, "own_bonds_Å": {"C1–C2": 1.44, "C2–C4": 1.45, "C4–H5": 1.34, "C4–C6": 1.43, "C6–C8": 1.51, "C8–C10": 1.52, "C8–O11": 1.47}, "bader_charge_e": -2.35, "bader_charges_e": {"C1": -0.49, "C2": -0.09, "C4": -0.26, "C6": -0.12, "C8": 0.44, "C10": -0.5, "O11": -0.94, "O12": -0.87}, "work_function_eV": {"clean": 4.87, "with_it": 4.93}, "d_band_centre_of_the_bonded_atoms_when_clean_eV": -1.44, "largest_move_of_a_slab_atom_Å": 0.23, "wavenumbers_cm-1": "1433i 144 248 263 284 288 339 366 398 423 445 461 475 490 544 578 583 659 670 762 787 846 936 962 1026 1087 1109 1142 1178 1222 1264 1283 1365 2882 2982 2999", "structure_Å": "C1 0.00 0.00 0.81; C2 1.33 -0.23 1.31; H3 1.85 0.52 1.91; C4 1.87 -1.57 1.14; H5 0.82 -2.37 1.40; C6 3.15 -2.00 1.61; H7 3.58 -1.55 2.52; C8 3.34 -3.49 1.44; H9 2.95 -4.12 2.26; C10 2.73 -3.83 0.08; O11 4.80 -3.67 1.40; O12 -0.46 -2.82 1.46; Ru(s) 1.18 0.14 -0.89; Ru(s) -0.99 -1.55 -0.05; Ru(s) -1.18 1.33 -0.07; Ru(s) 1.45 -2.49 -0.80; Ru(s) 5.09 -1.99 0.13; Ru(s) 3.82 -3.64 -1.60; Ru(s) 1.69 -5.29 -0.81; Ru(s) 5.50 -4.97 0.04; Ru(s) -0.59 -4.08 -0.05"}}, "run_times": ["a search for a fragment's poses with the learned potential PET-MAD (91 atoms): 772 s on 16 vCPUs (AMD EPYC).", "a search for a step's saddles with the learned potential PET-MAD (92 atoms): 2,634 s on 16 vCPUs (Intel Xeon).", "rev-vdW-DF2 search for a saddle and its ends in our DFT code, with the learned potential PET-MAD choosing the steps, 2 runs (92 atoms): 597 to 1,029 s each on 16 vCPUs (AMD EPYC).", "rev-vdW-DF2 relaxation of a slab in our DFT code (80 atoms): 45 s on 16 vCPUs (AMD EPYC).", "rev-vdW-DF2 single point on a slab in our DFT code, with a search for lower electronic states, 3 runs (80 to 92 atoms): 29 to 1,665 s each on 16 vCPUs (AMD EPYC, Intel Xeon).", "r²SCAN+rVV10 single point on a slab in our DFT code, with a search for lower electronic states, 2 runs (80 to 92 atoms): 156 to 190 s each on 16 vCPUs (AMD EPYC).", "optB88-vdW single point on a slab in our DFT code, with a search for lower electronic states, 2 runs (80 to 92 atoms): 54 to 78 s each on 16 vCPUs (AMD EPYC).", "RPBE single point on a slab in our DFT code, with a search for lower electronic states, 2 runs (80 to 92 atoms): 37 to 67 s each on 16 vCPUs (AMD EPYC, Intel Xeon).", "searches for saddles and their ends with a learned potential, and not DFT (92 atoms): 19 s on one shared H100.", "rev-vdW-DF2 force constants of an adsorbate by finite differences in our DFT code, 2 runs (92 atoms): 806 to 1,571 s each on 16 vCPUs (AMD EPYC, Intel Xeon)."]}